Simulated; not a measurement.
{"formula": "Mn2WSi", "space_group": "P4/mmm", "property": "orbital make-up of the electronic states", "method": {"name": "r²SCAN, with Löwdin's projections of the states", "program": "our DFT code", "known_error": "In our tests on 61 crystals, our DFT code and VASP agreed within 0.05 eV on a centre and 1 point on a share nine times in ten, but another choice of orbitals often changes a share by 10 to 60% of itself, and typically moves a centre by 0.1 eV, or by 0.3 for an early metal's d and 0.7 for a metal's p."}, "notes": ["Our DFT code projects the states on free atoms' orbitals, made orthogonal by Löwdin's method, and our own script averages over energy, so counts and shares are approximate.", "A shell's centre is the mean energy of the middle 80% of its filled states, over all its element's atoms, and its marks are the means around their 10% and 90% points. Its count includes its share of the bonds, so a formally empty shell has one too.", "Energies are from the Fermi level, and states are counted down to −12 eV, or −17 for W 5d and Si 3p. A shell may have gaps between its marks, so its centre is a mean and needn't be a level. Weight in a distant band can pull a mark far out, and the centre too.", "Densities of states are of both spins, and are converged to about 5%, except beside narrow peaks and in dips. Those at the Fermi level are averaged over about 0.1 eV, so beside a steep edge they take in its tail.", "The rest of the states lies in shells that aren't named, such as most elements' outer s, or in no orbital, as between the atoms. Most metals' empty p shells aren't projected on, so their neighbours' counts and shares take in part of that weight.", "These states are calculated without spin–orbit coupling, which would split W 5d."], "values": {"filled_shells": {"Mn 3d": {"electrons_per_atom": 6.1, "centre_eV": -2.17, "lower_mark_eV": -4.9, "upper_mark_eV": -0.7}, "W 5d": {"electrons_per_atom": 4.9, "centre_eV": -3.8, "lower_mark_eV": -5.9, "upper_mark_eV": -1.9}, "Si 3p": {"electrons_per_atom": 2.9, "centre_eV": -4.95, "lower_mark_eV": -8.4, "upper_mark_eV": -2.3}}, "states_at_the_fermi_level_per_eV_per_atom": 0.24, "mean_states_per_eV_per_atom_in_ranges_from_the_fermi_level": {"−1.5 to 0 eV": 0.99, "−0.3 to 0 eV": 0.23, "0 to 0.3 eV": 0.36, "0 to 1.5 eV": 0.94}, "shares_at_the_fermi_level_percent": {"Mn 3d": 56, "W 5d": 30, "Si 3p": 3, "the rest": 11}, "states_at_the_fermi_level_per_eV_per_atom_of_its_element": {"Mn 3d": 0.27, "W 5d": 0.29, "Si 3p": 0.027}}, "structure": {"cell": {"a": 2.921, "c": 5.616}, "sites": [["Mn", "2g", 0, 0, 0.2593], ["W", "1c", 0.5, 0.5, 0], ["Si", "1d", 0.5, 0.5, 0.5]], "relaxed_in": "r²SCAN", "starting_structure": "a calculated one from the Open Quantum Materials Database"}, "ground_state": {"method": "r²SCAN", "program": "our DFT code", "energy_above_hull_meV_per_atom": 219, "magnetic_order": "none"}, "notes_on_the_results": {"notes": ["Within 1.5 eV of the Fermi level the density of states, per eV and atom and averaged over about 0.1 eV, is highest (2.24) at −0.95 eV. It stays above half of that from −1.23 to −0.73 eV. Within 1.5 eV of the Fermi level it is lowest (0.23) at −0.10 eV.", "The remaining notes are on the crystal's structure and ground state.", "Another structure of this formula, one built by analogy with a form of WTc₂Si, in space group Fm-3m, lies 92 meV per atom below the crystal."]}, "run_times": {"this_property": ["Our DFT code, r²SCAN single point with density of states (4 atoms, 1,008 k-points, 5,808-point k-mesh for the density of states): 40 s on 4 vCPUs (Intel Xeon)."]}}